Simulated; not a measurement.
{"property": "XPS core-level shifts at a defect", "host": "silicon", "formula": "Si", "space_group": "Fd-3m", "defect": "Ga on a site of Si next to an interstitial Cu", "symbol": "Ga_Si–Cu_i(0)", "charge": 0, "series": ["Core-level shifts of Cu in silicon", "Core-level shifts of Ga in silicon", "Core-level shifts of the host's atoms around a guest on a site of Si next to an interstitial Cu in silicon"], "method": "Every value is calculated by DFT, and not measured, in the plane-wave PAW program VASP 6.6.1. The cell has 216 sites, on a lattice from r²SCAN in our DFT code, with one mean-value k-point, a cutoff of 410 eV, a finer grid for the density than usual and the PAW files Cu, Ga_d_GW and Si_GW. The start is the lowest state of this charge in an earlier search of many sites, shapes and spins, in r²SCAN and HSE06. Its relaxation is in the meta-GGA r²SCAN, as a closed shell. That state's bonds, charges and core levels are used to choose at most three atoms, within 5.5 Å of the defect. On that structure, r²SCAN, the screened hybrid HSE06 and the GGA PBEsol give each one's binding energy as the difference of two total energies (ΔSCF), without and with a whole core hole. Its electron leaves the cell, the valence electrons relax, and the atoms and the other core electrons are held. The hole has no spin, and there is no spin–orbit coupling. Such an energy holds a constant of the PAW file, so only its shift is given, from a reference in the same supercell. Our own code aligns each cell with the perfect one by its far atoms' core levels, and takes out the potential of a charged defect's images, as Kumagai and Oba's point charges (Phys. Rev. B 89, 195205) in the crystal's calculated static permittivity. The warm-ups start from neutral atoms' density, which in a charged cell draws a harmless warning from VASP's mixer (BRMIX).", "definitions": "A positive shift is to a higher binding energy. It's that between two peaks of one sample, with one Fermi level, in the limit of few defects. A defect that moves the Fermi level also moves all the peaks together, which isn't counted. A charged defect's own potential is counted, with no screening by free carriers or by a nearby defect of the other sign. The initial-state part is from the Kohn–Sham core level in the ground state, and the screening part is the rest, which is negative where the electrons screen the hole better than at the reference. The final state is the one that an SCF with a closed shell reached, and there are no satellites, widths or intensities. Few atoms lie beside a dilute defect, so a shift doesn't show that its peak could be seen. A small v is a vacancy.", "lab_check": "This method missed its lab check, whose mark was a mean miss of 25%. On 36 shifts of a host's atom with one or two known bonds changed, r²SCAN's mean miss was 0.63 eV, or 56% of the measured shifts' mean size (59% in HSE06 and 52% in PBEsol). Of the 34 that were measured at 0.3 eV or more, it gave 33 the right sign and 1 almost no shift, but it gave the smaller shift of Si–H in silicon the wrong sign. All are lines of O, C, Si, Ge or As, so no metal's line was checked, and none was measured at a lone defect in a bulk crystal. They are of the same bond at a surface, at an interface or in a film, where its strain, screening and charge differ. Our shift was too large in 13 of the 14 where our defect was charged (mostly O–H), and too small in 15 of the 22 where it was neutral. On 6 shifts between two forms of a guest, mostly in heavily doped or implanted samples, r²SCAN's mean miss was 2.55 eV (89%), with every sign right. Most of that miss is from two shifts in SiO₂ between forms of opposite charge, which it made about 2.5 times too large.", "known_error": "In our tests in r²SCAN, a cell about twice as large moved 35 shifts at 16 charged defects by a mean 0.02 eV (1.5% of their mean size) and at most 0.08, and 12 shifts at 6 neutral ones by a mean 0.04 eV (6%) and at most 0.15, at a deep defect in silicon. A cutoff of 600 eV with harder PAW files for the light elements moved 20 shifts by a mean 0.01 eV (0.7%). Like atoms' core levels in the perfect cells differ by up to 0.04 eV, and mostly by under 0.01, so a shift of under 0.1 eV means little. Searching 61 defects again, with three times the random moves, found a lower state at 7 of their 183 stable charges (4%).", "notes": ["With one k-point, atoms that should be alike beside a deep defect in silicon can differ in their places and shifts, and the most shifted of them is the one given. ", "In our tests on a few gas molecules, the frozen core of this PAW file for Si made Si 2p shifts about 10% larger than all-electron ΔSCF's in PySCF with bonds to F or Cl, and about 20% with bonds to O."], "lines": [{"line": "Cu 2p", "atom": "Cu1", "which": "the defect's own Cu", "neighbours_in_r²SCAN": "1 Ga at 2.39 Å and 9 Si at 2.47 to 2.81 Å", "against": "the line of Cu_i(+1) in the same crystal", "shift_eV": {"r²SCAN": -0.6, "HSE06": -0.6, "PBEsol": -0.57}, "agreement_between_methods": "The three methods agree on the sign. They span 0.03 eV, or 5% of their mean size.", "parts_in_r²SCAN_eV": {"initial_state": -0.61, "screening": 0.01}, "alignment_and_images_included_in_r²SCAN_eV": -0.22, "reference_sites_in_r²SCAN": [{"neighbours": "10 Si at 2.41 to 2.77 Å"}]}, {"line": "Ga 2p", "atom": "Ga2", "which": "the defect's own Ga", "neighbours_in_r²SCAN": "4 Si at 2.33 to 2.45 Å and 1 Cu at 2.39 Å", "against": "the line of Ga_Si(-1) in the same crystal", "shift_eV": {"r²SCAN": 0.64, "HSE06": 0.65, "PBEsol": 0.59}, "agreement_between_methods": "The three methods agree on the sign. They span 0.06 eV, or 10% of their mean size.", "parts_in_r²SCAN_eV": {"initial_state": 0.67, "screening": -0.03}, "alignment_and_images_included_in_r²SCAN_eV": 0.25, "reference_sites_in_r²SCAN": [{"neighbours": "4 Si at 2.38 Å"}]}, {"line": "Si 2p", "atom": "Si5", "which": "the Si whose bonds the defect changes most, or one of several such, which is on or near a site of its own, 2.4 Å from the nearest part of the defect", "neighbours_in_r²SCAN": "3 Si at 2.35 to 2.37 Å, 1 Ga at 2.44 Å and 1 Cu at 2.69 Å", "against": "the line of Si in the perfect crystal", "shift_eV": {"r²SCAN": -0.23, "HSE06": -0.24, "PBEsol": -0.2}, "agreement_between_methods": "The three methods agree on the sign. They span 0.04 eV, or 18% of their mean size.", "parts_in_r²SCAN_eV": {"initial_state": -0.16, "screening": -0.07}, "alignment_and_images_included_in_r²SCAN_eV": 0.03, "reference_sites_in_r²SCAN": [{"neighbours": "4 Si at 2.36 Å"}]}], "structure_in_r²SCAN": {"shape": "One Cu lies between the sites, with 1 Ga at 2.39 Å and 9 Si at 2.47 to 2.81 Å. One Ga lies on a 4-fold site of Si, with 4 Si at 2.33 to 2.45 Å and 1 Cu at 2.39 Å. Those two atoms are 2.39 Å apart.", "largest_force_eV_per_Å": 0.02, "triplet_above_the_closed_shell_at_this_structure_and_k_point_eV": 0.95, "nearest_and_most_shifted_atoms": {"columns": "atom, x, y and z (Å from the defect's middle), and initial-state shift (eV; Cu 2p, Ga 2p and Si 2p) from its own site in the perfect crystal, or for one of the defect's own atoms from its reference", "rows": ["Cu1 -0.692 -0.693 -0.683 -0.61", "Ga2 0.692 0.693 0.684 +0.67", "Si3 2.037 2.040 2.036 -0.21", "Si4 1.989 -0.773 -0.778 -0.16", "Si5 -0.775 1.989 -0.779 -0.16", "Si6 -0.776 -0.774 1.983 -0.14", "Si7 -2.162 -2.159 0.646 +0.17", "Si8 0.648 -2.154 -2.163 +0.18", "Si9 -2.158 0.650 -2.163 +0.17", "Si10 -0.760 -3.485 -0.762 +0.20", "Si11 -3.487 -0.758 -0.762 +0.20", "Si12 -0.759 -0.757 -3.491 +0.19", "Si13 3.349 3.352 0.606 -0.08", "Si14 3.351 0.613 3.347 -0.08", "Si15 0.610 3.353 3.347 -0.08", "Si16 3.328 0.597 -2.134 -0.05"]}, "references": {"Cu_i(+1)": "One Cu lies between the sites, with 10 Si at 2.41 to 2.77 Å.", "Ga_Si(-1)": "One Ga lies on a 4-fold site of Si, with 4 Si at 2.38 Å."}, "primitive_cell_Å": ["0.0000 2.7221 -2.7221", "-2.7221 -2.7221 0.0000", "0.0000 2.7221 2.7221"], "supercell_matrix": [[-3, -6, -3], [-3, 0, 3], [-3, 0, -3]], "nearest_image_Å": 16.3}, "run_times": ["r²SCAN relaxation in VASP, with core levels and a triplet's single point, 3 runs (216 to 217 atoms): 1,546 to 2,535 s each on 16 vCPUs (AMD EPYC).", "r²SCAN relaxation of the perfect cell in VASP, with core levels (216 atoms): 643 s on 16 vCPUs (AMD EPYC).", "r²SCAN single point in VASP, and its Bader charges in critic2 (216 atoms): 1,472 s on 16 vCPUs (AMD EPYC).", "r²SCAN single points without a core hole and with each, in VASP, from a semilocal warm-up, 4 runs (216 to 217 atoms): 589 to 3,819 s each on 16 vCPUs (AMD EPYC, Intel Xeon).", "HSE06 single point without a core hole, in VASP, from a semilocal warm-up, 4 runs (216 to 217 atoms): 1,165 to 3,596 s each on 16 vCPUs (AMD EPYC, Intel Xeon).", "HSE06 single point with a core hole, in VASP, from a semilocal warm-up, 6 runs (216 to 217 atoms): 1,392 to 2,848 s each on 16 vCPUs (AMD EPYC, Intel Xeon).", "PBEsol single points without a core hole and with each, in VASP, from a semilocal warm-up, 4 runs (216 to 217 atoms): 281 to 1,169 s each on 16 vCPUs (AMD EPYC, Intel Xeon).", "PBEsol single point without a core hole, in VASP, from a semilocal warm-up (216 atoms): 143 s on 16 vCPUs (Intel Xeon)."]}